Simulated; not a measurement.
{"formula": "ScHfV2O6", "space_group": "P1", "property": "effective masses", "method": {"name": "r²SCAN+U without spin–orbit coupling or phonons, as the bare bands' conductivity masses, averaged over each edge's carriers at 300 K", "program": "The DFT code and BoltzTraP2 26.3.1"}, "notes": ["A carrier's mass is the harmonic mean over directions.", "The distance to the next band is the least at one k-point, among the states within 0.1 eV of the edge.", "The moments are held in their order, which a real crystal may have lost at 300 K. Another order, even of nearly the same energy, can halve or double a heavy mass.", "Values are capped at 50 mₑ. A heavier mass is only rough, and the interpolation's noise can make it far too light.", "These masses can depend strongly on the U, and with the same U two codes differed by a quarter in one of our tests. Real carriers in such a crystal may hop as small polarons, which are left out.", "The remaining notes are on the crystal's structure and ground state.", "In our tests on oxides, the gap in r²SCAN with a U missed measured ones by 0.5 eV on average, and was about as often too wide as too narrow.", "r²SCAN+U can choose the wrong magnetic order, or give one to a crystal that really has none.", "With a U, an order of the d orbitals can distort a crystal far more than it really does."], "caution": "Some of these results are doubtful; see the notes after them.", "structure": {"cell": {"a": 5.227, "b": 5.241, "c": 5.587, "alpha": 117.38, "beta": 90.04, "gamma": 119.63}, "sites": [["Sc", "1a", 0, 0, 0], ["Hf", "1a", 0.5024, 0.9967, 0.4991], ["V", "1a", 0.2998, 0.5909, 0.8895], ["V", "1a", 0.7986, 0.5872, 0.3863], ["O", "1a", 0.1001, 0.7773, 0.1758], ["O", "1a", 0.1998, 0.7716, 0.6842], ["O", "1a", 0.3936, 0.4885, 0.1779], ["O", "1a", 0.5789, 0.4778, 0.6863], ["O", "1a", 0.6911, 0.0812, 0.1833], ["O", "1a", 0.8993, 0.0932, 0.6825]], "relaxed_in": "r²SCAN+U (U = 1 eV on V)", "starting_structure": "a calculated one from the Alexandria database"}, "values": {"electron_mass_mₑ": "over 50", "electron_masses_by_direction_mₑ": {"at 12° from c": 44, "at 11° from [1−10]": "over 50", "at 18° from the normal to the bc plane": "over 50"}, "electron_density_of_states_mass_mₑ": 28, "effective_density_of_conduction_states_at_300_K_per_cm3": 3.7e+21, "distance_to_the_next_conduction_band_of_its_spin_eV": 1.0, "hole_mass_mₑ": 12, "hole_masses_by_direction_mₑ": {"at 3° from c": 4.5, "at 24° from [1−10]": "over 50", "at 9° from the normal to the bc plane": "over 50"}, "hole_density_of_states_mass_mₑ": 11, "effective_density_of_valence_states_at_300_K_per_cm3": 8.9e+20, "distance_to_the_next_valence_band_of_its_spin_eV": 0.06}, "ground_state": {"method": "r²SCAN+U", "program": "dft", "energy_above_hull_meV_per_atom": 36, "magnetic_order": "antiferromagnetic"}, "notes_on_the_results": {"notes": ["Electrons: 43.6 mₑ at 12° from c, 140 at 11° from [1−10] and 300 at 18° from the normal to the bc plane, with a harmonic mean of 89. Their density-of-states mass, with all bands and valleys, is 27.8 mₑ. At the edge's own wavevector, the next band of its spin lies 1.25 eV higher. Among the states within 0.1 eV of the edge, that vertical distance falls to about 1.00 eV.", "Holes: 4.53 mₑ at 3° from c, 54 at 24° from [1−10] and 73 at 9° from the normal to the bc plane, with a harmonic mean of 11.9. Their density-of-states mass, with all bands and valleys, is 10.8 mₑ. At the edge's own wavevector, the next band of its spin lies 0.11 eV lower. Among the states within 0.1 eV of the edge, that vertical distance falls to about 0.06 eV.", "The gap of these bands, 0.70 eV, is well under HSE06's, 1.71, but HSE06 can overstate the gaps of such compounds, so either may be the nearer.", "The magnetic cell is twice as large as the crystal's primitive cell. That folds the bands, so the next band can be the same one, brought from another wavevector.", "The remaining notes are on the crystal's structure and ground state.", "The crystal's relaxation began in space group R3 with 10 atoms in the primitive cell, and didn't keep that symmetry.", "Against the structure on which the magnetic orders were first compared, the lowest one's relaxation strains the crystal by up to 1.0%."], "on_the_method": {"known_error": "We have no test on magnets or on bands as narrow as its electrons' and holes', whose masses depend strongly on the functional and the U, and whose real carriers often hop as small polarons."}}, "run_times": {"this_property": ["r²SCAN+U single point with band energies, 5 runs (20 atoms, 256 k-points, spin-polarised): from 45 s (bands at 1 k-point) to 1.9 min (bands at 320 k-points) on 16 vCPUs (AMD EPYC), summing to 7.0 min.", "BoltzTraP2, band interpolation and Boltzmann transport (20 atoms, 8 bands, 335 irreducible k-points): 8 s on 4 vCPUs (AMD EPYC).", "Together these used 1.9 vCPU-hours."]}}